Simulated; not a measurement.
{"formula": "Cs3Cd2MnBr9", "space_group": "P-3m1", "property": "altermagnetism and spin splitting", "method": {"name": "r²SCAN+U+rVV10 (U = 1.7 eV on Mn)", "program": "dft", "known_error": "Its classing of a given order agreed with a second analysis for all 137 antiferromagnets in our tests, so it is as sure as the calculated order and structure."}, "notes": ["These values belong to the calculated collinear order, which may well not be the real one, and another order would have others.", "The remaining notes are on the crystal's structure and ground state.", "In our tests on five chlorides and bromides, the gap in r²SCAN with a U was up to 1.5 eV too narrow.", "r²SCAN+U+rVV10 can choose the wrong magnetic order, or give one to a crystal that really has none."], "values": {"is_altermagnet": false, "largest_spin_moment_within_a_sphere_μB": 4.54}, "structure": {"cell": {"a": 7.709, "c": 9.443}, "sites": [["Cs", "1a", 0, 0, 0], ["Cs", "2d", "1/3", "2/3", 0.3328], ["Cd", "2d", "1/3", "2/3", 0.8293], ["Mn", "1b", 0, 0, 0.5], ["Br", "3e", 0.5, 0, 0], ["Br", "6i", 0.164, 0.836, 0.6632]], "relaxed_in": "r²SCAN+U+rVV10 (U = 1.7 eV on Mn)", "starting_structure": "a calculated one from the Alexandria database"}, "ground_state": {"method": "r²SCAN+U+rVV10", "program": "dft", "energy_above_hull_meV_per_atom": 20, "magnetic_order": "antiferromagnetic"}, "notes_on_the_results": {"notes": ["In the calculated order, spins are opposed in 2/3 of the Mn–Mn pairs at 7.71 Å and in all at 9.44 Å. The real crystal's pattern can be another.", "It isn't an altermagnet, since a translation takes one spin's atoms to the other's, which makes the two spins' bands the same at every k-point. None of the orders that were searched is one."]}}